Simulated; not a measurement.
{"material": "ScIn₃ on β-Ga₂O₃(100)", "family": "contacts to zinc oxide and gallium oxide", "design": {"semiconductor": "beta-Ga2O3", "face": "(100)", "contact": "ScIn3"}, "name": "ScIn₃ on β-Ga₂O₃(100)", "semiconductor": "beta-Ga2O3", "semiconductor_face": "(100)", "contact": "ScIn3", "contact_structure": "relaxed from COD 1539387", "contact_space_group": "Pm-3m", "spin": "none, so any magnetic order is left out", "terminating_element": null, "segregated_element": null, "method": "Periodic cells of alternating semiconductor and contact, each with two interfaces and its own orientation of the contact, which takes the strain. The learned potential PET-MAD chose each cell's endings and arrangement. The DFT code then relaxed all but the semiconductor's middle in r²SCAN (PAW, 480 eV). A barrier joins r²SCAN's Fermi level to the bulk's HSE06 band edges through the electrostatic potential in that middle. It and the interface energy are means of the cell's two interfaces. The interface energy is against the bulk semiconductor and the strained contact, whose strain energy is the learned potential's, at the chemical potentials given, which are in the middle of any range that is left free, and against the pure element for any added atoms. That with no reservoir has each cell at the potentials that favour it least, of those that the two crystals allow. A relaxation has settled once its forces are under 0.12 eV/Å and the next step promises under 0.03 eV, or once they are under 0.35 eV/Å and two steps have gained under 0.03 eV.", "check_against_measurements": {"summary": "This method failed its comparison with measurements on such contacts. Against published electron barriers of 28 contacts on ZnO and β-Ga₂O₃, it was 0.57 eV off (root mean square), and 0.28 eV too low on average. The difference between two contacts was 0.75 eV off, which is worse than the 0.25 eV of predicting none, as it makes barriers vary with the metal far more than measured ones do. Compounds and interface energies are unchecked. That comparison came before the search was made to favour stoichiometric faces, and a rerun of most of its cases was still worse than predicting none. The calculated gaps of ZnO and β-Ga₂O₃ are only 2.50 and 4.19 eV, against a measured 3.35 (as quoted in Allen's thesis, University of Canterbury, 2008) and 4.88 (as quoted by Mock et al., Physical Review B 96, 245205, 2017), so hole barriers are probably too low. So these values are this method's, and aren't known to be a real contact's.", "properties": {}}, "notes": ["every interface is clean and at 0 K; the search lets the outer 3 to 4 Å of each crystal mix, which for a reactive metal can take up most or all of the contact, as that may be only 11 Å thick", "the search is short and can miss the lowest arrangement, and the barriers have no image lowering or band bending", "the k-mesh is shifted to leave out the zone's centre, so states at a band's very edge aren't sampled; a negative barrier means that the Fermi level lies in the band, and its size is rough", "in choosing the cells, any more or less O than a stoichiometric face has was priced at whichever end of the semiconductor's range of chemical potentials favours it least"], "caution": "Some of these results are doubtful; see the notes after them.", "electron_barrier_eV": -0.01, "hole_barrier_eV": 4.2, "hse06_band_gap_eV": 4.19, "interface_energy_J_per_m2": -3.67, "interface_energy_with_no_reservoir_J_per_m2": -2.01, "values_are": "means over the cells", "cells_without_a_result": 0, "barrier_standard_error_eV": 0.27, "barrier_standard_error_is": "from the 0.27 eV by which such a contact's cells usually scatter", "chemical_potentials_against_the_elements_eV": {"Ga": -2.61, "O": -1.74, "Sc": -0.81, "In": -0.27}, "cells": [{"contact_face": "(111)", "contact_strains_percent": [5.7, -4.3], "area_angstrom2": 35.3, "formula": "Ga36In16O56Sc10", "electron_barrier_eV": -0.01, "hole_barrier_eV": 4.2, "interface_energy_J_per_m2": -3.67, "k_mesh": [6, 6, 1], "largest_force_eV_per_angstrom": 0.044, "relaxation_settled": true, "thickest_mixed_layer_angstrom": 5.4, "contact_atoms": 26, "contact_atoms_over_3.6_angstrom_from_the_semiconductors": 9, "structure_from_the_learned_potential": {"lattice_angstrom": [[-6.077, 0.0, 0.0], [-3.038, -5.808, 0.0], [-2.61, -0.165, 46.781]], "species": ["In", "In", "In", "Sc", "Ga", "Ga", "In", "O", "Sc", "O", "Sc", "Sc", "O", "O", "O", "O", "O", "O", "Ga", "Ga", "Ga", "Ga", "O", "O", "O", "O", "Ga", "Ga", "Ga", "Ga", "O", "O", "O", "O", "O", "O", "O", "O", "Ga", "Ga", "Ga", "Ga", "O", "O", "O", "O", "Ga", "Ga", "Ga", "Ga", "O", "O", "O", "O", "O", "O", "O", "O", "Ga", "Ga", "Ga", "Ga", "O", "O", "O", "O", "Ga", "Ga", "Ga", "Ga", "O", "O", "O", "O", "O", "O", "O", "O", "Ga", "Ga", "Ga", "Ga", "O", "O", "O", "O", "Ga", "Ga", "Ga", "Ga", "O", "O", "O", "O", "O", "O", "Sc", "Sc", "O", "O", "Sc", "Ga", "In", "In", "In", "Ga", "In", "Sc", "In", "In", "Sc", "In", "In", "In", "Sc", "In", "In", "In"], "cartesian_positions_angstrom": [[-5.921, -2.647, -18.446], [-2.7, -2.566, -18.471], [-7.377, -5.708, -18.408], [-4.301, -5.388, -18.489], [-4.332, -2.497, -16.192], [-2.607, -4.501, -16.174], [-5.862, -5.021, -15.84], [-3.169, -0.068, -13.562], [-4.567, -1.687, -13.387], [-5.892, -0.111, -13.361], [-7.647, -4.356, -13.245], [-1.51, -1.068, -12.933], [-6.249, -2.777, -12.918], [-2.879, -2.758, -12.884], [-4.55, -1.582, -11.09], [-7.592, -4.262, -11.074], [-4.56, -4.223, -10.991], [-1.517, -1.496, -10.932], [-6.049, -2.953, -10.891], [-3.071, -2.946, -10.877], [-7.595, -5.842, -10.043], [-4.555, -5.728, -9.913], [-6.114, -5.763, -8.988], [-2.998, -5.759, -8.988], [-6.075, -2.907, -8.968], [-3.038, -2.909, -8.962], [-1.516, -2.893, -7.888], [-4.558, -2.889, -7.879], [-3.046, -0.07, -7.026], [-6.068, -0.07, -7.026], [-1.518, -1.272, -7.047], [-4.556, -1.288, -7.003], [-4.556, -4.473, -6.922], [-7.595, -4.464, -6.901], [-3.042, -5.659, -5.073], [-6.072, -5.659, -5.073], [-3.038, -3.038, -4.931], [-6.076, -3.038, -4.931], [-7.596, -4.247, -4.864], [-4.557, -4.247, -4.864], [-6.076, -1.428, -4.054], [-3.038, -1.428, -4.054], [-4.557, -1.385, -3.02], [-1.519, -1.385, -3.02], [-7.596, -4.382, -2.931], [-4.557, -4.382, -2.931], [-6.076, -4.339, -1.897], [-3.038, -4.339, -1.897], [-4.557, -1.52, -1.087], [-1.519, -1.52, -1.087], [-3.038, -2.729, -1.02], [-6.076, -2.729, -1.02], [-3.038, -0.118, -0.913], [-6.076, -0.118, -0.913], [-4.557, -1.303, 0.913], [-1.519, -1.303, 0.913], [-7.596, -4.5, 1.02], [-4.557, -4.5, 1.02], [-6.076, -5.709, 1.087], [-3.038, -5.709, 1.087], [-4.557, -2.89, 1.897], [-1.519, -2.89, 1.897], [-3.038, -2.847, 2.931], [-6.076, -2.847, 2.931], [-3.038, -0.036, 3.02], [-6.076, -0.036, 3.02], [-4.557, -5.802, 4.054], [-7.596, -5.802, 4.054], [-3.038, -2.982, 4.864], [-6.076, -2.982, 4.864], [-7.596, -4.192, 4.931], [-4.557, -4.192, 4.931], [-1.516, -1.571, 5.069], [-4.56, -1.571, 5.069], [-3.038, -2.764, 6.898], [-6.076, -2.756, 6.916], [-3.039, -0.132, 7.004], [-6.076, -0.147, 7.032], [-1.527, -1.348, 7.023], [-4.551, -1.349, 7.023], [-3.036, -4.337, 7.884], [-6.075, -4.337, 7.881], [-4.554, -4.326, 8.959], [-7.597, -4.323, 8.959], [-4.526, -1.476, 8.98], [-1.549, -1.47, 8.981], [-6.076, -1.5, 9.926], [-3.038, -1.379, 10.021], [-4.592, -4.294, 10.883], [-7.565, -4.293, 10.885], [-3.031, -5.733, 10.942], [-6.078, -3.02, 10.972], [-3.037, -2.963, 11.047], [-6.081, -5.649, 11.072], [-4.391, -4.445, 12.887], [-7.765, -4.444, 12.917], [-6.076, -0.352, 12.961], [-3.044, -2.825, 13.148], [-1.697, -1.328, 13.371], [-4.384, -1.32, 13.414], [-6.074, -5.554, 13.367], [-5.685, -5.082, 16.217], [-3.118, -2.126, 17.2], [-6.121, -2.769, 17.785], [-3.531, -5.62, 17.763], [-6.88, -5.418, 18.47], [-3.829, -3.71, 20.142], [-5.355, -0.872, 20.416], [-2.259, -0.903, 20.526], [-6.851, -3.654, 20.707], [-6.93, -1.88, 23.304], [-8.522, -4.797, 23.005], [-5.419, -4.793, 23.17], [-3.924, -1.866, 23.003], [-3.852, -3.687, 25.637], [-2.375, -0.824, 25.756], [-5.388, -0.778, 25.736], [-6.9, -3.719, 25.784]]}, "structure_relaxed_in_r2scan": {"lattice_angstrom": [[-6.077, 0.0, 0.0], [-3.038, -5.808, 0.0], [-2.645, -0.31, 46.793]], "species": ["In", "In", "In", "Sc", "Ga", "Ga", "In", "O", "Sc", "O", "Sc", "Sc", "O", "O", "O", "O", "O", "O", "Ga", "Ga", "Ga", "Ga", "O", "O", "O", "O", "Ga", "Ga", "Ga", "Ga", "O", "O", "O", "O", "O", "O", "O", "O", "Ga", "Ga", "Ga", "Ga", "O", "O", "O", "O", "Ga", "Ga", "Ga", "Ga", "O", "O", "O", "O", "O", "O", "O", "O", "Ga", "Ga", "Ga", "Ga", "O", "O", "O", "O", "Ga", "Ga", "Ga", "Ga", "O", "O", "O", "O", "O", "O", "O", "O", "Ga", "Ga", "Ga", "Ga", "O", "O", "O", "O", "Ga", "Ga", "Ga", "Ga", "O", "O", "O", "O", "O", "O", "Sc", "Sc", "O", "O", "Sc", "Ga", "In", "In", "In", "Ga", "In", "Sc", "In", "In", "Sc", "In", "In", "In", "Sc", "In", "In", "In"], "cartesian_positions_angstrom": [[-5.876, -2.464, -18.352], [-2.658, -2.387, -18.458], [-7.327, -5.557, -18.558], [-4.253, -5.293, -18.596], [-4.192, -2.463, -16.156], [-2.62, -4.543, -16.269], [-5.888, -4.793, -16.063], [-3.226, -0.126, -13.286], [-4.564, -1.708, -13.372], [-5.909, -0.141, -13.322], [-7.629, -4.415, -13.277], [-1.528, -1.105, -12.936], [-6.246, -2.812, -12.86], [-2.889, -2.808, -12.836], [-4.566, -1.617, -11.021], [-7.603, -4.271, -11.023], [-4.563, -4.234, -10.932], [-1.519, -1.518, -10.902], [-6.057, -2.975, -10.894], [-3.072, -2.97, -10.882], [-7.599, -5.856, -10.035], [-4.56, -5.755, -9.906], [-6.116, -5.778, -8.955], [-3.004, -5.775, -8.954], [-6.083, -2.92, -8.933], [-3.039, -2.917, -8.93], [-1.521, -2.897, -7.883], [-4.562, -2.893, -7.884], [-3.049, -0.081, -7.025], [-6.071, -0.08, -7.025], [-1.521, -1.285, -6.993], [-4.56, -1.301, -6.961], [-4.56, -4.476, -6.884], [-7.596, -4.47, -6.867], [-3.042, -5.652, -5.042], [-6.075, -5.652, -5.042], [-3.038, -3.038, -4.931], [-6.076, -3.038, -4.931], [-7.596, -4.247, -4.864], [-4.557, -4.247, -4.864], [-6.076, -1.428, -4.054], [-3.038, -1.428, -4.054], [-4.557, -1.385, -3.02], [-1.519, -1.385, -3.02], [-7.596, -4.382, -2.931], [-4.557, -4.382, -2.931], [-6.076, -4.339, -1.897], [-3.038, -4.339, -1.897], [-4.557, -1.52, -1.087], [-1.519, -1.52, -1.087], [-3.038, -2.729, -1.02], [-6.076, -2.729, -1.02], [-3.038, -0.118, -0.913], [-6.076, -0.118, -0.913], [-4.557, -1.303, 0.913], [-1.519, -1.303, 0.913], [-7.596, -4.5, 1.02], [-4.557, -4.5, 1.02], [-6.076, -5.709, 1.087], [-3.038, -5.709, 1.087], [-4.557, -2.89, 1.897], [-1.519, -2.89, 1.897], [-3.038, -2.847, 2.931], [-6.076, -2.847, 2.931], [-3.038, -0.036, 3.02], [-6.076, -0.036, 3.02], [-4.557, -5.802, 4.054], [-7.596, -5.802, 4.054], [-3.038, -2.982, 4.864], [-6.076, -2.982, 4.864], [-7.596, -4.192, 4.931], [-4.557, -4.192, 4.931], [-1.519, -1.577, 5.047], [-4.561, -1.577, 5.047], [-3.042, -2.768, 6.877], [-6.081, -2.764, 6.894], [-3.043, -0.13, 6.982], [-6.081, -0.144, 7.003], [-1.53, -1.349, 7.034], [-4.555, -1.35, 7.034], [-3.044, -4.342, 7.894], [-6.084, -4.344, 7.901], [-4.558, -4.33, 8.951], [-7.608, -4.327, 8.952], [-4.533, -1.477, 8.969], [-1.555, -1.471, 8.97], [-6.082, -1.502, 9.935], [-3.045, -1.399, 10.035], [-4.6, -4.305, 10.906], [-7.575, -4.304, 10.915], [-3.039, -5.742, 10.94], [-6.087, -3.031, 10.951], [-3.047, -2.98, 11.045], [-6.091, -5.648, 11.032], [-4.41, -4.452, 12.864], [-7.77, -4.452, 12.898], [-6.093, -0.359, 12.995], [-3.06, -2.832, 13.213], [-1.717, -1.339, 13.307], [-4.395, -1.33, 13.361], [-6.087, -5.559, 13.421], [-5.633, -5.05, 16.151], [-3.096, -2.228, 17.121], [-6.14, -2.728, 17.585], [-3.524, -5.594, 17.703], [-6.847, -5.454, 18.355], [-3.792, -3.709, 20.101], [-5.332, -0.84, 20.322], [-2.236, -0.867, 20.492], [-6.814, -3.594, 20.58], [-6.909, -1.855, 23.259], [-8.503, -4.772, 22.939], [-5.424, -4.74, 23.153], [-3.908, -1.848, 22.942], [-3.856, -3.642, 25.581], [-2.363, -0.812, 25.682], [-5.347, -0.74, 25.643], [-6.913, -3.654, 25.807]]}}], "notes_on_the_results": {"notes": ["in cell 1 one or more of the contact's atoms have at least four O neighbours, as in their oxide, which the mixed layer's thickness can miss; the barrier is that of this reacted interface", "at electron barriers under 0.31 eV the Fermi level is inside r²SCAN's own conduction band, whose electrons may hold the barrier up", "in its cell the two crystals have mixed, so the interface isn't abrupt: the barrier there is that of the mixed layer found, and not of the contact's own crystal and face, and the interface energy includes the heat of that reaction, as far as this thin cell and short search let it go", "the search could add or remove atoms at the chemical potentials given, as if from a reservoir, and the interface energy includes what that gained; had the two crystals been their only source, with pure elements left over, the same cells would give −2.01 J/m², or less if those elements reacted in turn", "the valence edge is the highest level on the k-mesh, without spin–orbit coupling, so the gap and the hole barrier may be a little over this method's converged values"]}, "run_times": ["structure search with the learned potential PET-MAD, 2 runs (117 to 118 atoms): 569 to 849 s each on 16 vCPUs (AMD EPYC).", "r²SCAN relaxation (118 atoms): 116 s on 16 vCPUs (AMD EPYC).", "r²SCAN single point (118 atoms): 472 s on 16 vCPUs (AMD EPYC)."]}